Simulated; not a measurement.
{"material": "amorphous Sc₀.₇Ta₀.₃O₁.₈ on GaN", "family": "amorphous insulators on GaN and silicon carbide", "design": {"channel": "GaN", "host": "Sc", "guest": "Ta", "share": 0.3, "nitrogen": 0}, "what": "one periodic stack of amorphous Sc₀.₇Ta₀.₃O₁.₈ and GaN(0001), with two interfaces", "formula": "Ga120Sc28Ta12H18N120O81", "method": "Quenched from the melt with the learned potential PET-MAD, and partly relaxed in r²SCAN with the channel's inner planes held. The barriers use this stack's line-up, HSE06 edges for the channel, and dielectric-dependent PBE0 edges for the vibrating glass. The channel is two mirrored halves, whose backs are capped with hydrogen and face each other across a gap.", "check_against_measurements": {"summary": "Barriers for holes were compared with 18 photoemission values from three groups, mostly of simple oxides on GaN. A change of insulator within one group's values was 0.63 eV off, against 1.03 eV for predicting no change, but among the metal oxides alone it was hardly better than predicting no change. Barriers for electrons failed the same check (1.6 eV off, no better than no change), and oxynitrides, the interface's own dipole and the other properties are unchecked.", "properties": {"barrier for holes": {"bar": "missed, with an error in a change of 0.63 eV, where 0.5 was allowed and predicting no change gives 1.03", "least_change_taken_as_resolved": "0.65 eV"}}, "failed": {"barrier for electrons": "an error in a change of 1.63 eV, against a bar of 0.50 and 1.60 for predicting no change"}}, "known_limit": "Against 12 measured cases on GaN and SiC, ten of this method's conduction edges were within about 0.8 eV, as often high as low. MgO's was about 3 eV too low, and that of an oxide of Al and Ti 1.5 eV too high. So a change in the barrier for electrons between insulators was no better than predicting none.", "caveats": ["By our own rule, a cell is partly crystallised if its cations' strongest Bragg peak is over half a perfect crystal's. Glassy ones have 0.15 to 0.4 of it, and some lie between.", "The hybrid's gaps of these glasses can miss those of real films by about 2 eV either way. Silica's is 9.9 eV against a measured 8.9 (Afanas'ev and Stesmans, 2000), and MgO's barriers on GaN are 2.3 eV for holes and 0.1 for electrons, against a measured 1.2 and 2.8 (Supardan and colleagues, 2019)."], "quench_ps": 13.8, "partly_crystallised": false, "strongest_bragg_peak_of_the_cations": 0.198, "barriers_ev": {"electrons": 1.104, "holes": 1.589}, "r2scan_gap_at_one_k_point_ev": 1.852, "largest_force_left_ev_angstrom": 0.167, "structure_from_learned_potential": {"lattice_angstrom": [[9.567, 5.524, 0.0], [-9.567, 5.524, 0.0], [0.0, 0.0, 49.984]], "sites_fractional": [["Ga", 0.0001, 0.4982, 0.5613], ["Ga", 0.1608, 0.8315, 0.5615], ["Ga", 0.9968, 0.9994, 0.5613], ["Ga", 0.1686, 0.3345, 0.5619], ["Ga", 0.3359, 0.6697, 0.5597], ["Ga", 0.333, 0.1656, 0.5604], ["Ga", 0.501, 0.4992, 0.5609], ["Ga", 0.6664, 0.8362, 0.5617], ["Ga", 0.5004, 0.0024, 0.5593], ["Ga", 0.669, 0.3394, 0.5596], ["Ga", 0.8317, 0.6676, 0.5607], ["Ga", 0.8357, 0.1696, 0.5624], ["N", 0.1662, 0.6669, 0.5485], ["N", 0.3291, 0.9967, 0.5482], ["N", 0.1653, 0.1659, 0.5489], ["N", 0.3347, 0.5007, 0.5487], ["N", 0.5017, 0.8361, 0.5476], ["N", 0.4985, 0.3329, 0.5475], ["N", 0.6653, 0.6688, 0.5486], ["N", 0.8326, 0.0019, 0.5486], ["N", 0.6703, 0.1713, 0.5485], ["N", 0.8372, 0.5041, 0.5482], ["N", 0.9969, 0.8341, 0.5481], ["N", 0.0022, 0.3333, 0.5484], ["Ga", 0.1663, 0.6667, 0.5095], ["Ga", 0.3322, 0.9992, 0.5092], ["Ga", 0.1662, 0.1666, 0.5096], ["Ga", 0.3333, 0.4996, 0.5095], ["Ga", 0.5007, 0.8336, 0.5089], ["Ga", 0.4996, 0.3333, 0.5089], ["Ga", 0.6665, 0.6673, 0.5095], ["Ga", 0.8332, 0.0004, 0.5096], ["Ga", 0.6681, 0.1675, 0.5094], ["Ga", 0.8345, 0.5009, 0.5092], ["Ga", 0.9997, 0.8336, 0.5093], ["Ga", 0.0003, 0.3331, 0.5096], ["N", 0.0, 0.5, 0.4966], ["N", 0.1667, 0.8333, 0.4966], ["N", 0.0, 0.0, 0.4966], ["N", 0.1667, 0.3333, 0.4966], ["N", 0.3333, 0.6667, 0.4966], ["N", 0.3333, 0.1667, 0.4966], ["N", 0.5, 0.5, 0.4966], ["N", 0.6667, 0.8333, 0.4966], ["N", 0.5, 0.0, 0.4966], ["N", 0.6667, 0.3333, 0.4966], ["N", 0.8333, 0.6667, 0.4966], ["N", 0.8333, 0.1667, 0.4966], ["Ga", 0.0, 0.5, 0.4574], ["Ga", 0.1667, 0.8333, 0.4574], ["Ga", 0.0, 0.0, 0.4574], ["Ga", 0.1667, 0.3333, 0.4574], ["Ga", 0.3333, 0.6667, 0.4574], ["Ga", 0.3333, 0.1667, 0.4574], ["Ga", 0.5, 0.5, 0.4574], ["Ga", 0.6667, 0.8333, 0.4574], ["Ga", 0.5, 0.0, 0.4574], ["Ga", 0.6667, 0.3333, 0.4574], ["Ga", 0.8333, 0.6667, 0.4574], ["Ga", 0.8333, 0.1667, 0.4574], ["N", 0.1667, 0.6667, 0.4446], ["N", 0.3333, 1.0, 0.4446], ["N", 0.1667, 0.1667, 0.4446], ["N", 0.3333, 0.5, 0.4446], ["N", 0.5, 0.8333, 0.4446], ["N", 0.5, 0.3333, 0.4446], ["N", 0.6667, 0.6667, 0.4446], ["N", 0.8333, 1.0, 0.4446], ["N", 0.6667, 0.1667, 0.4446], ["N", 0.8333, 0.5, 0.4446], ["N", 0.0, 0.8333, 0.4446], ["N", 1.0, 0.3333, 0.4446], ["Ga", 0.1667, 0.6667, 0.4054], ["Ga", 0.3333, 1.0, 0.4054], ["Ga", 0.1667, 0.1667, 0.4054], ["Ga", 0.3333, 0.5, 0.4054], ["Ga", 0.5, 0.8333, 0.4054], ["Ga", 0.5, 0.3333, 0.4054], ["Ga", 0.6667, 0.6667, 0.4054], ["Ga", 0.8333, 1.0, 0.4054], ["Ga", 0.6667, 0.1667, 0.4054], ["Ga", 0.8333, 0.5, 0.4054], ["Ga", 0.0, 0.8333, 0.4054], ["Ga", 1.0, 0.3333, 0.4054], ["N", 0.0, 0.5, 0.3926], ["N", 0.1667, 0.8333, 0.3926], ["N", 0.0, 0.0, 0.3926], ["N", 0.1667, 0.3333, 0.3926], ["N", 0.3333, 0.6667, 0.3926], ["N", 0.3333, 0.1667, 0.3926], ["N", 0.5, 0.5, 0.3926], ["N", 0.6667, 0.8333, 0.3926], ["N", 0.5, 0.0, 0.3926], ["N", 0.6667, 0.3333, 0.3926], ["N", 0.8333, 0.6667, 0.3926], ["N", 0.8333, 0.1667, 0.3926], ["Ga", 0.0, 0.5, 0.3535], ["Ga", 0.1667, 0.8333, 0.3535], ["Ga", 0.0, 0.0, 0.3535], ["Ga", 0.1667, 0.3333, 0.3535], ["Ga", 0.3333, 0.6667, 0.3535], ["Ga", 0.3333, 0.1667, 0.3535], ["Ga", 0.5, 0.5, 0.3535], ["Ga", 0.6667, 0.8333, 0.3535], ["Ga", 0.5, 0.0, 0.3535], ["Ga", 0.6667, 0.3333, 0.3535], ["Ga", 0.8333, 0.6667, 0.3535], ["Ga", 0.8333, 0.1667, 0.3535], ["N", 0.1667, 0.6667, 0.3407], ["N", 0.3333, 1.0, 0.3407], ["N", 0.1667, 0.1667, 0.3407], ["N", 0.3333, 0.5, 0.3407], ["N", 0.5, 0.8333, 0.3407], ["N", 0.5, 0.3333, 0.3407], ["N", 0.6667, 0.6667, 0.3407], ["N", 0.8333, 1.0, 0.3407], ["N", 0.6667, 0.1667, 0.3407], ["N", 0.8333, 0.5, 0.3407], ["N", 0.0, 0.8333, 0.3407], ["N", 1.0, 0.3333, 0.3407], ["H", 0.3333, 1.0, 0.3203], ["H", 0.1667, 0.1667, 0.3203], ["H", 0.3333, 0.5, 0.3203], ["H", 0.5, 0.8333, 0.3203], ["H", 0.6667, 0.6667, 0.3203], ["H", 0.6667, 0.1667, 0.3203], ["H", 0.8333, 0.5, 0.3203], ["H", 0.0, 0.8333, 0.3203], ["H", 1.0, 0.3333, 0.3203], ["Ga", 0.9993, 0.4995, 0.0002], ["Ga", 0.1638, 0.8336, 0.0006], ["Ga", 0.0042, 0.0012, 0.998], ["Ga", 0.1696, 0.3352, 0.9989], ["Ga", 0.3297, 0.6635, 0.9999], ["Ga", 0.3352, 0.1689, 0.9996], ["Ga", 0.4997, 0.4999, 0.9995], ["Ga", 0.6674, 0.8327, 0.0066], ["Ga", 0.5054, 0.0036, 0.9997], ["Ga", 0.6674, 0.3318, 0.9979], ["Ga", 0.8384, 0.6701, 0.9993], ["Ga", 0.8324, 0.1666, 0.9969], ["N", 0.166, 0.6673, 0.0129], ["N", 0.3356, 0.0004, 0.0126], ["N", 0.1665, 0.1674, 0.0124], ["N", 0.3343, 0.5002, 0.0134], ["N", 0.4986, 0.8315, 0.0125], ["N", 0.5023, 0.3357, 0.0121], ["N", 0.668, 0.6652, 0.0126], ["N", 0.836, 0.0008, 0.0119], ["N", 0.6706, 0.1672, 0.0131], ["N", 0.8327, 0.5012, 0.0122], ["N", 0.0001, 0.837, 0.0136], ["N", 0.0001, 0.3311, 0.0116], ["Ga", 0.1663, 0.6668, 0.0518], ["Ga", 0.3336, 0.0003, 0.0515], ["Ga", 0.1668, 0.1668, 0.0514], ["Ga", 0.3332, 0.4994, 0.0518], ["Ga", 0.498, 0.8333, 0.0524], ["Ga", 0.5007, 0.3333, 0.0513], ["Ga", 0.6669, 0.6645, 0.0524], ["Ga", 0.8363, 0.0028, 0.0518], ["Ga", 0.6678, 0.1672, 0.0514], ["Ga", 0.8328, 0.4996, 0.0513], ["Ga", 0.0001, 0.8343, 0.0519], ["Ga", 0.0, 0.3326, 0.051], ["N", 0.0, 0.5, 0.0648], ["N", 0.1667, 0.8333, 0.0648], ["N", 0.0, 0.0, 0.0648], ["N", 0.1667, 0.3333, 0.0648], ["N", 0.3333, 0.6667, 0.0648], ["N", 0.3333, 0.1667, 0.0648], ["N", 0.5, 0.5, 0.0648], ["N", 0.6667, 0.8333, 0.0648], ["N", 0.5, 0.0, 0.0648], ["N", 0.6667, 0.3333, 0.0648], ["N", 0.8333, 0.6667, 0.0648], ["N", 0.8333, 0.1667, 0.0648], ["Ga", 0.0, 0.5, 0.1039], ["Ga", 0.1667, 0.8333, 0.1039], ["Ga", 0.0, 0.0, 0.1039], ["Ga", 0.1667, 0.3333, 0.1039], ["Ga", 0.3333, 0.6667, 0.1039], ["Ga", 0.3333, 0.1667, 0.1039], ["Ga", 0.5, 0.5, 0.1039], ["Ga", 0.6667, 0.8333, 0.1039], ["Ga", 0.5, 0.0, 0.1039], ["Ga", 0.6667, 0.3333, 0.1039], ["Ga", 0.8333, 0.6667, 0.1039], ["Ga", 0.8333, 0.1667, 0.1039], ["N", 0.1667, 0.6667, 0.1167], ["N", 0.3333, 1.0, 0.1167], ["N", 0.1667, 0.1667, 0.1167], ["N", 0.3333, 0.5, 0.1167], ["N", 0.5, 0.8333, 0.1167], ["N", 0.5, 0.3333, 0.1167], ["N", 0.6667, 0.6667, 0.1167], ["N", 0.8333, 1.0, 0.1167], ["N", 0.6667, 0.1667, 0.1167], ["N", 0.8333, 0.5, 0.1167], ["N", 0.0, 0.8333, 0.1167], ["N", 1.0, 0.3333, 0.1167], ["Ga", 0.1667, 0.6667, 0.1559], ["Ga", 0.3333, 1.0, 0.1559], ["Ga", 0.1667, 0.1667, 0.1559], ["Ga", 0.3333, 0.5, 0.1559], ["Ga", 0.5, 0.8333, 0.1559], ["Ga", 0.5, 0.3333, 0.1559], ["Ga", 0.6667, 0.6667, 0.1559], ["Ga", 0.8333, 1.0, 0.1559], ["Ga", 0.6667, 0.1667, 0.1559], ["Ga", 0.8333, 0.5, 0.1559], ["Ga", 0.0, 0.8333, 0.1559], ["Ga", 1.0, 0.3333, 0.1559], ["N", 0.0, 0.5, 0.1687], ["N", 0.1667, 0.8333, 0.1687], ["N", 0.0, 0.0, 0.1687], ["N", 0.1667, 0.3333, 0.1687], ["N", 0.3333, 0.6667, 0.1687], ["N", 0.3333, 0.1667, 0.1687], ["N", 0.5, 0.5, 0.1687], ["N", 0.6667, 0.8333, 0.1687], ["N", 0.5, 0.0, 0.1687], ["N", 0.6667, 0.3333, 0.1687], ["N", 0.8333, 0.6667, 0.1687], ["N", 0.8333, 0.1667, 0.1687], ["Ga", 0.0, 0.5, 0.2078], ["Ga", 0.1667, 0.8333, 0.2078], ["Ga", 0.0, 0.0, 0.2078], ["Ga", 0.1667, 0.3333, 0.2078], ["Ga", 0.3333, 0.6667, 0.2078], ["Ga", 0.3333, 0.1667, 0.2078], ["Ga", 0.5, 0.5, 0.2078], ["Ga", 0.6667, 0.8333, 0.2078], ["Ga", 0.5, 0.0, 0.2078], ["Ga", 0.6667, 0.3333, 0.2078], ["Ga", 0.8333, 0.6667, 0.2078], ["Ga", 0.8333, 0.1667, 0.2078], ["N", 0.1667, 0.6667, 0.2206], ["N", 0.3333, 1.0, 0.2206], ["N", 0.1667, 0.1667, 0.2206], ["N", 0.3333, 0.5, 0.2206], ["N", 0.5, 0.8333, 0.2206], ["N", 0.5, 0.3333, 0.2206], ["N", 0.6667, 0.6667, 0.2206], ["N", 0.8333, 1.0, 0.2206], ["N", 0.6667, 0.1667, 0.2206], ["N", 0.8333, 0.5, 0.2206], ["N", 0.0, 0.8333, 0.2206], ["N", 1.0, 0.3333, 0.2206], ["H", 0.3333, 1.0, 0.2411], ["H", 0.1667, 0.1667, 0.2411], ["H", 0.3333, 0.5, 0.2411], ["H", 0.5, 0.8333, 0.2411], ["H", 0.6667, 0.6667, 0.2411], ["H", 0.6667, 0.1667, 0.2411], ["H", 0.8333, 0.5, 0.2411], ["H", 0.0, 0.8333, 0.2411], ["H", 1.0, 0.3333, 0.2411], ["O", 0.0575, 0.7885, 0.6864], ["O", 0.1153, 0.7949, 0.5976], ["O", 0.8372, 0.344, 0.9165], ["O", 0.8473, 0.8754, 0.6505], ["O", 0.668, 0.3096, 0.9627], ["O", 0.1413, 0.4925, 0.9126], ["Sc", 0.1859, 0.1658, 0.6198], ["O", 0.2639, 0.9866, 0.8513], ["O", 0.1793, 0.9902, 0.9192], ["O", 0.0106, 0.0139, 0.9604], ["Sc", 0.9886, 0.0629, 0.7851], ["O", 0.5965, 0.9958, 0.7421], ["Sc", 0.431, 0.0037, 0.7569], ["O", 0.2377, 0.9466, 0.7344], ["O", 0.9247, 0.3576, 0.6557], ["Sc", 0.5651, 0.0428, 0.6806], ["Sc", 0.8267, 0.0116, 0.622], ["O", 0.6647, 0.8626, 0.5984], ["Sc", 0.3358, 0.9937, 0.9472], ["Sc", 0.3191, 0.9698, 0.8903], ["Sc", 0.1633, 0.6251, 0.78], ["O", 0.5938, 0.6977, 0.7394], ["O", 0.0647, 0.6945, 0.7581], ["O", 0.2118, 0.111, 0.6891], ["O", 0.9043, 0.732, 0.7266], ["O", 0.0142, 0.4855, 0.598], ["O", 0.1845, 0.3322, 0.5992], ["O", 0.1446, 0.4695, 0.7529], ["O", 0.589, 0.5866, 0.6446], ["Sc", 0.4361, 0.2551, 0.6688], ["O", 0.4466, 0.8818, 0.8767], ["O", 0.3167, 0.6364, 0.9637], ["O", 0.3385, 0.1601, 0.5974], ["O", 0.15, 0.8477, 0.9644], ["O", 0.1038, 0.556, 0.6971], ["O", 0.2961, 0.3453, 0.7319], ["Ta", 0.9929, 0.8238, 0.9376], ["Sc", 0.7859, 0.0874, 0.7239], ["Sc", 0.0617, 0.8753, 0.7572], ["O", 0.3299, 0.3171, 0.6437], ["O", 0.3254, 0.1593, 0.963], ["O", 0.014, 0.1597, 0.6431], ["Sc", 0.0222, 0.3379, 0.6218], ["O", 0.5058, 0.0017, 0.9633], ["Ta", 0.2401, 0.9341, 0.816], ["O", 0.818, 0.1391, 0.9607], ["O", 0.8849, 0.9713, 0.7091], ["O", 0.855, 0.6267, 0.6468], ["Sc", 0.4809, 0.7954, 0.7242], ["Sc", 0.2827, 0.6513, 0.6711], ["O", 0.1956, 0.5091, 0.6396], ["Sc", 0.1508, 0.3408, 0.8929], ["Ta", 0.9322, 0.3785, 0.6911], ["Sc", 0.1896, 0.1769, 0.9387], ["O", 0.3485, 0.8295, 0.6962], ["O", 0.9357, 0.137, 0.8166], ["Sc", 0.6671, 0.1742, 0.9387], ["O", 0.328, 0.7661, 0.7509], ["Sc", 0.4762, 0.5126, 0.7171], ["O", 0.3055, 0.8287, 0.9209], ["O", 0.414, 0.6208, 0.6976], ["Sc", 0.2563, 0.9399, 0.6708], ["Ta", 0.8684, 0.6546, 0.6843], ["O", 0.4747, 0.3472, 0.7033], ["Sc", 0.8626, 0.0311, 0.9322], ["Ta", 0.9901, 0.5034, 0.9275], ["Ta", 0.1117, 0.2951, 0.7453], ["Ta", 0.4796, 0.85, 0.9106], ["Sc", 0.0194, 0.0367, 0.6722], ["O", 0.3998, 0.0182, 0.7955], ["O", 0.0015, 0.4993, 0.9637], ["O", 0.1667, 0.3483, 0.8519], ["O", 0.3465, 0.6876, 0.5967], ["O", 0.0315, 0.1712, 0.9126], ["O", 0.5055, 0.0164, 0.596], ["O", 0.4981, 0.5259, 0.9627], ["O", 0.2027, 0.3457, 0.9623], ["O", 0.7099, 0.6785, 0.6941], ["O", 0.0658, 0.4614, 0.8067], ["Sc", 0.3773, 0.5067, 0.6271], ["O", 0.242, 0.7795, 0.647], ["O", 0.8755, 0.8647, 0.9186], ["O", 0.9896, 0.9884, 0.5989], ["O", 0.6352, 0.9096, 0.697], ["O", 0.7481, 0.2026, 0.6977], ["O", 0.4539, 0.709, 0.6462], ["O", 0.9219, 0.1534, 0.7567], ["O", 0.8326, 0.4829, 0.6967], ["O", 0.8127, 0.6626, 0.5981], ["O", 0.4436, 0.0713, 0.6495], ["O", 0.158, 0.2748, 0.7863], ["Ta", 0.67, 0.5139, 0.6215], ["O", 0.102, 0.9574, 0.796], ["Sc", 0.6387, 0.7823, 0.6655], ["Sc", 0.9788, 0.8239, 0.6211], ["O", 0.4494, 0.1891, 0.7495], ["O", 0.8615, 0.7118, 0.9638], ["O", 0.4254, 0.0987, 0.6971], ["O", 0.9879, 0.6698, 0.9177], ["O", 0.3071, 0.3644, 0.9156], ["Sc", 0.1714, 0.6602, 0.6148], ["Sc", 0.505, 0.8631, 0.6181], ["Sc", 0.5114, 0.1781, 0.6148], ["O", 0.6556, 0.978, 0.6461], ["O", 0.6611, 0.3606, 0.596], ["O", 0.0074, 0.2739, 0.7108], ["O", 0.4526, 0.667, 0.9157], ["O", 0.8624, 0.1784, 0.5992], ["O", 0.1304, 0.9841, 0.644], ["Sc", 0.1767, 0.737, 0.7229], ["O", 0.8695, 0.8785, 0.7634], ["O", 0.6691, 0.9865, 0.9185], ["Ta", 0.3154, 0.165, 0.7248], ["O", 0.1914, 0.752, 0.8115], ["Ta", 0.0876, 0.3171, 0.8183], ["Ta", 0.356, 0.5192, 0.9425], ["Ta", 0.7884, 0.8065, 0.7297], ["O", 0.5142, 0.4995, 0.5981], ["O", 0.4773, 0.0891, 0.914], ["O", 0.1344, 0.1018, 0.7462], ["O", 0.604, 0.349, 0.6437]]}, "structure_after_r2scan": {"lattice_angstrom": [[9.567, 5.524, 0.0], [-9.567, 5.524, 0.0], [0.0, 0.0, 49.984]], "sites_fractional": [["Ga", 0.0002, 0.4965, 0.5616], ["Ga", 0.1616, 0.8301, 0.5616], ["Ga", 0.9979, 0.9976, 0.5615], ["Ga", 0.1689, 0.3337, 0.5622], ["Ga", 0.3375, 0.6684, 0.5602], ["Ga", 0.335, 0.1652, 0.5613], ["Ga", 0.5014, 0.498, 0.5611], ["Ga", 0.6679, 0.8346, 0.5613], ["Ga", 0.5011, 0.002, 0.5607], ["Ga", 0.6689, 0.3375, 0.5607], ["Ga", 0.8319, 0.6661, 0.5609], ["Ga", 0.8366, 0.1681, 0.5628], ["N", 0.1675, 0.6656, 0.5488], ["N", 0.3307, 0.9964, 0.5488], ["N", 0.1669, 0.1652, 0.5494], ["N", 0.3351, 0.4996, 0.5489], ["N", 0.5024, 0.8362, 0.5481], ["N", 0.4996, 0.3318, 0.5479], ["N", 0.6658, 0.667, 0.5485], ["N", 0.8343, 0.0013, 0.5487], ["N", 0.6703, 0.1698, 0.5492], ["N", 0.8368, 0.502, 0.5486], ["N", 0.9976, 0.8325, 0.5483], ["N", 0.0025, 0.3321, 0.5486], ["Ga", 0.1665, 0.6665, 0.5096], ["Ga", 0.3327, 0.9993, 0.5096], ["Ga", 0.1666, 0.1666, 0.5099], ["Ga", 0.3334, 0.4995, 0.5096], ["Ga", 0.5006, 0.834, 0.5092], ["Ga", 0.4998, 0.3331, 0.5092], ["Ga", 0.6665, 0.667, 0.5094], ["Ga", 0.8336, 0.0006, 0.5097], ["Ga", 0.6678, 0.1673, 0.5098], ["Ga", 0.8342, 0.5005, 0.5094], ["Ga", 0.9997, 0.8334, 0.5094], ["Ga", 0.0003, 0.3329, 0.5097], ["N", 0.0, 0.5, 0.4966], ["N", 0.1667, 0.8333, 0.4966], ["N", 0.0, 0.0, 0.4966], ["N", 0.1667, 0.3333, 0.4966], ["N", 0.3333, 0.6667, 0.4966], ["N", 0.3333, 0.1667, 0.4966], ["N", 0.5, 0.5, 0.4966], ["N", 0.6667, 0.8333, 0.4966], ["N", 0.5, 0.0, 0.4966], ["N", 0.6667, 0.3333, 0.4966], ["N", 0.8333, 0.6667, 0.4966], ["N", 0.8333, 0.1667, 0.4966], ["Ga", 0.0, 0.5, 0.4574], ["Ga", 0.1667, 0.8333, 0.4574], ["Ga", 0.0, 0.0, 0.4574], ["Ga", 0.1667, 0.3333, 0.4574], ["Ga", 0.3333, 0.6667, 0.4574], ["Ga", 0.3333, 0.1667, 0.4574], ["Ga", 0.5, 0.5, 0.4574], ["Ga", 0.6667, 0.8333, 0.4574], ["Ga", 0.5, 0.0, 0.4574], ["Ga", 0.6667, 0.3333, 0.4574], ["Ga", 0.8333, 0.6667, 0.4574], ["Ga", 0.8333, 0.1667, 0.4574], ["N", 0.1667, 0.6667, 0.4446], ["N", 0.3333, 1.0, 0.4446], ["N", 0.1667, 0.1667, 0.4446], ["N", 0.3333, 0.5, 0.4446], ["N", 0.5, 0.8333, 0.4446], ["N", 0.5, 0.3333, 0.4446], ["N", 0.6667, 0.6667, 0.4446], ["N", 0.8333, 1.0, 0.4446], ["N", 0.6667, 0.1667, 0.4446], ["N", 0.8333, 0.5, 0.4446], ["N", 0.0, 0.8333, 0.4446], ["N", 1.0, 0.3333, 0.4446], ["Ga", 0.1667, 0.6667, 0.4054], ["Ga", 0.3333, 1.0, 0.4054], ["Ga", 0.1667, 0.1667, 0.4054], ["Ga", 0.3333, 0.5, 0.4054], ["Ga", 0.5, 0.8333, 0.4054], ["Ga", 0.5, 0.3333, 0.4054], ["Ga", 0.6667, 0.6667, 0.4054], ["Ga", 0.8333, 1.0, 0.4054], ["Ga", 0.6667, 0.1667, 0.4054], ["Ga", 0.8333, 0.5, 0.4054], ["Ga", 0.0, 0.8333, 0.4054], ["Ga", 1.0, 0.3333, 0.4054], ["N", 0.0, 0.5, 0.3926], ["N", 0.1667, 0.8333, 0.3926], ["N", 0.0, 0.0, 0.3926], ["N", 0.1667, 0.3333, 0.3926], ["N", 0.3333, 0.6667, 0.3926], ["N", 0.3333, 0.1667, 0.3926], ["N", 0.5, 0.5, 0.3926], ["N", 0.6667, 0.8333, 0.3926], ["N", 0.5, 0.0, 0.3926], ["N", 0.6667, 0.3333, 0.3926], ["N", 0.8333, 0.6667, 0.3926], ["N", 0.8333, 0.1667, 0.3926], ["Ga", 0.0, 0.5, 0.3535], ["Ga", 0.1667, 0.8333, 0.3535], ["Ga", 0.0, 0.0, 0.3535], ["Ga", 0.1667, 0.3333, 0.3535], ["Ga", 0.3333, 0.6667, 0.3535], ["Ga", 0.3333, 0.1667, 0.3535], ["Ga", 0.5, 0.5, 0.3535], ["Ga", 0.6667, 0.8333, 0.3535], ["Ga", 0.5, 0.0, 0.3535], ["Ga", 0.6667, 0.3333, 0.3535], ["Ga", 0.8333, 0.6667, 0.3535], ["Ga", 0.8333, 0.1667, 0.3535], ["N", 0.1667, 0.6667, 0.3407], ["N", 0.3333, 1.0, 0.3407], ["N", 0.1667, 0.1667, 0.3407], ["N", 0.3333, 0.5, 0.3407], ["N", 0.5, 0.8333, 0.3407], ["N", 0.5, 0.3333, 0.3407], ["N", 0.6667, 0.6667, 0.3407], ["N", 0.8333, 1.0, 0.3407], ["N", 0.6667, 0.1667, 0.3407], ["N", 0.8333, 0.5, 0.3407], ["N", 0.0, 0.8333, 0.3407], ["N", 1.0, 0.3333, 0.3407], ["H", 0.3333, 1.0, 0.3203], ["H", 0.1667, 0.1667, 0.3203], ["H", 0.3333, 0.5, 0.3203], ["H", 0.5, 0.8333, 0.3203], ["H", 0.6667, 0.6667, 0.3203], ["H", 0.6667, 0.1667, 0.3203], ["H", 0.8333, 0.5, 0.3203], ["H", 0.0, 0.8333, 0.3203], ["H", 1.0, 0.3333, 0.3203], ["Ga", 0.9975, 0.499, 0.0007], ["Ga", 0.1622, 0.8335, 0.0006], ["Ga", 0.0022, 0.0008, 0.9983], ["Ga", 0.1677, 0.3346, 0.9992], ["Ga", 0.3284, 0.6632, 0.9997], ["Ga", 0.3331, 0.1686, 0.9997], ["Ga", 0.4977, 0.4994, 0.9992], ["Ga", 0.6662, 0.8331, 0.0062], ["Ga", 0.5032, 0.0044, 1.0], ["Ga", 0.6663, 0.332, 0.9981], ["Ga", 0.8371, 0.6697, 0.9997], ["Ga", 0.8298, 0.1657, 0.9972], ["N", 0.1651, 0.6673, 0.0128], ["N", 0.3333, 0.0005, 0.0128], ["N", 0.1649, 0.1672, 0.0125], ["N", 0.3331, 0.5001, 0.0133], ["N", 0.4974, 0.8318, 0.0123], ["N", 0.5005, 0.3355, 0.0121], ["N", 0.666, 0.665, 0.0124], ["N", 0.8348, 0.0007, 0.0121], ["N", 0.669, 0.1674, 0.0132], ["N", 0.8315, 0.5011, 0.0125], ["N", 0.9988, 0.8369, 0.0137], ["N", 0.9985, 0.3307, 0.0117], ["Ga", 0.1662, 0.6669, 0.0517], ["Ga", 0.3333, 0.0004, 0.0516], ["Ga", 0.1666, 0.1668, 0.0514], ["Ga", 0.333, 0.4994, 0.0518], ["Ga", 0.4978, 0.8333, 0.0522], ["Ga", 0.5004, 0.3333, 0.0512], ["Ga", 0.6666, 0.6644, 0.0522], ["Ga", 0.836, 0.0026, 0.0518], ["Ga", 0.6676, 0.1674, 0.0515], ["Ga", 0.8325, 0.4996, 0.0514], ["Ga", 0.0, 0.8343, 0.052], ["Ga", 0.9998, 0.3325, 0.0511], ["N", 0.0, 0.5, 0.0648], ["N", 0.1667, 0.8333, 0.0648], ["N", 0.0, 0.0, 0.0648], ["N", 0.1667, 0.3333, 0.0648], ["N", 0.3333, 0.6667, 0.0648], ["N", 0.3333, 0.1667, 0.0648], ["N", 0.5, 0.5, 0.0648], ["N", 0.6667, 0.8333, 0.0648], ["N", 0.5, 0.0, 0.0648], ["N", 0.6667, 0.3333, 0.0648], ["N", 0.8333, 0.6667, 0.0648], ["N", 0.8333, 0.1667, 0.0648], ["Ga", 0.0, 0.5, 0.1039], ["Ga", 0.1667, 0.8333, 0.1039], ["Ga", 0.0, 0.0, 0.1039], ["Ga", 0.1667, 0.3333, 0.1039], ["Ga", 0.3333, 0.6667, 0.1039], ["Ga", 0.3333, 0.1667, 0.1039], ["Ga", 0.5, 0.5, 0.1039], ["Ga", 0.6667, 0.8333, 0.1039], ["Ga", 0.5, 0.0, 0.1039], ["Ga", 0.6667, 0.3333, 0.1039], ["Ga", 0.8333, 0.6667, 0.1039], ["Ga", 0.8333, 0.1667, 0.1039], ["N", 0.1667, 0.6667, 0.1167], ["N", 0.3333, 1.0, 0.1167], ["N", 0.1667, 0.1667, 0.1167], ["N", 0.3333, 0.5, 0.1167], ["N", 0.5, 0.8333, 0.1167], ["N", 0.5, 0.3333, 0.1167], ["N", 0.6667, 0.6667, 0.1167], ["N", 0.8333, 1.0, 0.1167], ["N", 0.6667, 0.1667, 0.1167], ["N", 0.8333, 0.5, 0.1167], ["N", 0.0, 0.8333, 0.1167], ["N", 1.0, 0.3333, 0.1167], ["Ga", 0.1667, 0.6667, 0.1559], ["Ga", 0.3333, 1.0, 0.1559], ["Ga", 0.1667, 0.1667, 0.1559], ["Ga", 0.3333, 0.5, 0.1559], ["Ga", 0.5, 0.8333, 0.1559], ["Ga", 0.5, 0.3333, 0.1559], ["Ga", 0.6667, 0.6667, 0.1559], ["Ga", 0.8333, 1.0, 0.1559], ["Ga", 0.6667, 0.1667, 0.1559], ["Ga", 0.8333, 0.5, 0.1559], ["Ga", 0.0, 0.8333, 0.1559], ["Ga", 1.0, 0.3333, 0.1559], ["N", 0.0, 0.5, 0.1687], ["N", 0.1667, 0.8333, 0.1687], ["N", 0.0, 0.0, 0.1687], ["N", 0.1667, 0.3333, 0.1687], ["N", 0.3333, 0.6667, 0.1687], ["N", 0.3333, 0.1667, 0.1687], ["N", 0.5, 0.5, 0.1687], ["N", 0.6667, 0.8333, 0.1687], ["N", 0.5, 0.0, 0.1687], ["N", 0.6667, 0.3333, 0.1687], ["N", 0.8333, 0.6667, 0.1687], ["N", 0.8333, 0.1667, 0.1687], ["Ga", 0.0, 0.5, 0.2078], ["Ga", 0.1667, 0.8333, 0.2078], ["Ga", 0.0, 0.0, 0.2078], ["Ga", 0.1667, 0.3333, 0.2078], ["Ga", 0.3333, 0.6667, 0.2078], ["Ga", 0.3333, 0.1667, 0.2078], ["Ga", 0.5, 0.5, 0.2078], ["Ga", 0.6667, 0.8333, 0.2078], ["Ga", 0.5, 0.0, 0.2078], ["Ga", 0.6667, 0.3333, 0.2078], ["Ga", 0.8333, 0.6667, 0.2078], ["Ga", 0.8333, 0.1667, 0.2078], ["N", 0.1667, 0.6667, 0.2206], ["N", 0.3333, 1.0, 0.2206], ["N", 0.1667, 0.1667, 0.2206], ["N", 0.3333, 0.5, 0.2206], ["N", 0.5, 0.8333, 0.2206], ["N", 0.5, 0.3333, 0.2206], ["N", 0.6667, 0.6667, 0.2206], ["N", 0.8333, 1.0, 0.2206], ["N", 0.6667, 0.1667, 0.2206], ["N", 0.8333, 0.5, 0.2206], ["N", 0.0, 0.8333, 0.2206], ["N", 1.0, 0.3333, 0.2206], ["H", 0.3333, 1.0, 0.2411], ["H", 0.1667, 0.1667, 0.2411], ["H", 0.3333, 0.5, 0.2411], ["H", 0.5, 0.8333, 0.2411], ["H", 0.6667, 0.6667, 0.2411], ["H", 0.6667, 0.1667, 0.2411], ["H", 0.8333, 0.5, 0.2411], ["H", 0.0, 0.8333, 0.2411], ["H", 1.0, 0.3333, 0.2411], ["O", 0.0517, 0.7914, 0.687], ["O", 0.1196, 0.7944, 0.5978], ["O", 0.833, 0.3385, 0.9166], ["O", 0.8534, 0.8667, 0.6522], ["O", 0.6661, 0.3113, 0.9629], ["O", 0.1379, 0.4902, 0.9148], ["Sc", 0.1856, 0.1665, 0.6199], ["O", 0.2512, 0.991, 0.8509], ["O", 0.1719, 0.9857, 0.9193], ["O", 0.0041, 0.0107, 0.9606], ["Sc", 0.9591, 0.0605, 0.7858], ["O", 0.5712, 0.0104, 0.7351], ["Sc", 0.4091, 0.0105, 0.7559], ["O", 0.2165, 0.953, 0.7351], ["O", 0.9249, 0.362, 0.6566], ["Sc", 0.5379, 0.0482, 0.6915], ["Sc", 0.8319, 0.0067, 0.6216], ["O", 0.6689, 0.857, 0.5979], ["Sc", 0.3311, 0.9951, 0.9469], ["Sc", 0.32, 0.9746, 0.8898], ["Sc", 0.1314, 0.6271, 0.7816], ["O", 0.5775, 0.6981, 0.7413], ["O", 0.0435, 0.7005, 0.7574], ["O", 0.2086, 0.1164, 0.6895], ["O", 0.8892, 0.7484, 0.7244], ["O", 0.0145, 0.484, 0.5982], ["O", 0.183, 0.3322, 0.5996], ["O", 0.1355, 0.4796, 0.7561], ["O", 0.5878, 0.5922, 0.6438], ["Sc", 0.4248, 0.2575, 0.6705], ["O", 0.4388, 0.8823, 0.8757], ["O", 0.316, 0.6358, 0.9635], ["O", 0.342, 0.1605, 0.5985], ["O", 0.1471, 0.8476, 0.9644], ["O", 0.0954, 0.5636, 0.6982], ["O", 0.2837, 0.3543, 0.7353], ["Ta", 0.9877, 0.821, 0.9378], ["Sc", 0.7899, 0.0987, 0.7238], ["Sc", 0.0332, 0.8799, 0.7558], ["O", 0.3245, 0.319, 0.6442], ["O", 0.3176, 0.1576, 0.9633], ["O", 0.0121, 0.1578, 0.643], ["Sc", 0.0185, 0.335, 0.6227], ["O", 0.5003, 0.007, 0.9637], ["Ta", 0.215, 0.9348, 0.8159], ["O", 0.8078, 0.1326, 0.9613], ["O", 0.8943, 0.9933, 0.708], ["O", 0.8493, 0.6214, 0.6467], ["Sc", 0.4627, 0.79, 0.7264], ["Sc", 0.2728, 0.65, 0.6721], ["O", 0.1931, 0.5086, 0.6401], ["Sc", 0.1331, 0.3351, 0.8935], ["Ta", 0.9236, 0.3871, 0.6917], ["Sc", 0.1812, 0.1729, 0.9386], ["O", 0.3468, 0.8402, 0.6965], ["O", 0.8968, 0.1311, 0.8164], ["Sc", 0.6589, 0.1737, 0.9388], ["O", 0.3117, 0.7768, 0.7517], ["Sc", 0.4624, 0.5169, 0.7195], ["O", 0.3088, 0.8321, 0.9209], ["O", 0.3871, 0.6166, 0.701], ["Sc", 0.2453, 0.9337, 0.6692], ["Ta", 0.8599, 0.663, 0.6841], ["O", 0.4544, 0.3513, 0.7046], ["Sc", 0.8521, 0.0244, 0.9329], ["Ta", 0.9827, 0.4994, 0.9282], ["Ta", 0.0983, 0.3043, 0.748], ["Ta", 0.4715, 0.8383, 0.9089], ["Sc", 0.0162, 0.0366, 0.6728], ["O", 0.3724, 0.0112, 0.7948], ["O", 0.9945, 0.4959, 0.9643], ["O", 0.1258, 0.3432, 0.8522], ["O", 0.3502, 0.682, 0.5975], ["O", 0.0193, 0.1661, 0.9135], ["O", 0.5061, 0.0145, 0.5979], ["O", 0.4887, 0.5186, 0.9623], ["O", 0.1958, 0.3428, 0.9624], ["O", 0.6903, 0.6704, 0.6941], ["O", 0.0216, 0.4569, 0.8066], ["Sc", 0.3748, 0.5089, 0.6271], ["O", 0.2218, 0.7705, 0.6478], ["O", 0.8672, 0.8598, 0.9192], ["O", 0.9921, 0.9845, 0.5991], ["O", 0.6442, 0.8865, 0.7027], ["O", 0.7437, 0.2102, 0.6985], ["O", 0.4465, 0.7095, 0.648], ["O", 0.9035, 0.1651, 0.758], ["O", 0.8258, 0.4932, 0.6973], ["O", 0.8139, 0.6607, 0.5981], ["O", 0.4408, 0.0784, 0.6541], ["O", 0.1292, 0.2761, 0.789], ["Ta", 0.6681, 0.5135, 0.6217], ["O", 0.0726, 0.9541, 0.7957], ["Sc", 0.6378, 0.7831, 0.6652], ["Sc", 0.9815, 0.8195, 0.6214], ["O", 0.421, 0.1974, 0.753], ["O", 0.859, 0.7085, 0.9642], ["O", 0.4206, 0.1132, 0.7037], ["O", 0.9834, 0.6667, 0.9181], ["O", 0.2928, 0.3566, 0.9151], ["Sc", 0.1723, 0.6564, 0.6148], ["Sc", 0.5139, 0.8598, 0.6181], ["Sc", 0.5113, 0.1768, 0.6175], ["O", 0.6658, 0.962, 0.6458], ["O", 0.6595, 0.3556, 0.5973], ["O", 0.9992, 0.2887, 0.7133], ["O", 0.4421, 0.6552, 0.914], ["O", 0.8627, 0.1742, 0.5995], ["O", 0.1321, 0.9857, 0.6437], ["Sc", 0.1617, 0.7449, 0.7236], ["O", 0.8432, 0.8907, 0.7602], ["O", 0.6545, 0.9752, 0.9193], ["Ta", 0.2962, 0.175, 0.7267], ["O", 0.163, 0.7507, 0.8132], ["Ta", 0.0438, 0.3135, 0.819], ["Ta", 0.3466, 0.5128, 0.9422], ["Ta", 0.7636, 0.8167, 0.7259], ["O", 0.5123, 0.4966, 0.5982], ["O", 0.4693, 0.0985, 0.9139], ["O", 0.1142, 0.1114, 0.7476], ["O", 0.5949, 0.3513, 0.6448]]}, "definitions": "The barrier for holes is the channel's valence edge less the insulator's, and that for electrons is the insulator's conduction edge less the channel's. By our own rule, the glass's valence edge passes over one filled level for every 20 anions, which in oxides usually puts it 0.2 to 0.7 eV under the highest, and with nitrogen can put it further. Its conduction edge passes over up to as many empty levels that are spread over fewer than ten atoms.", "run_times": ["r²SCAN and HSE06 on the channel's crystal (4 atoms): 11 s on 16 vCPUs (Intel Xeon).", "melt, quench and vibrations of the glass with PET-MAD, 6 runs (101 atoms): 3,150 to 4,320 s each on 4 vCPUs (AMD EPYC).", "r²SCAN relaxation of the glass in the DFT code, 6 runs (101 atoms): 267 to 1,305 s each on 16 vCPUs (AMD EPYC, Intel Xeon).", "levels of the glass in the DFT code, once with HSE06 and twice with dielectric-dependent PBE0, 6 runs (101 atoms): 251 to 356 s each on 16 vCPUs (AMD EPYC).", "melt and quench of the insulator on the channel with PET-MAD, 10 runs (289 atoms): 816 to 2,379 s each on 16 vCPUs (AMD EPYC, Intel Xeon).", "r²SCAN relaxation of the stack in the DFT code, 10 runs (379 atoms): 328 to 994 s each on 16 vCPUs (AMD EPYC, Intel Xeon)."]}